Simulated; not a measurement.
{"formula": "FeSbO2Br", "space_group": "P2_1", "property": "magnetic ordering temperature, exchange couplings and magnons", "method": {"name": "r²SCAN+U+rVV10 (U = 2.5 eV on Fe) fit to collinear orders' energies, with a classical Monte Carlo", "program": "The DFT code and UppASD 6.0.2", "known_error": "On oxides and fluorides with a U it was mostly too low, and came within a quarter of the measured ordering temperature for 7 of 9 in our first test but only 1 of 11 in a second, where it gave 0.1 to 2 times the measured one, and it was far too high for a ferromagnetic iodide."}, "notes": ["These values belong to the calculated collinear order, which may well not be the real one, and another order would have others.", "The couplings are from the energies of collinear orders, with the relaxed crystal held. 19 runs were made, in cells of up to 40 atoms. The k-meshes have 12 to 24 points.", "The Curie–Weiss temperature is much rougher than an ordering temperature, and can have the wrong sign where couplings compete.", "A coupling's neighbours are the number of such pairs that an atom of its first site has, on average.", "With the same couplings, quantum spins S would have mean-field and Curie–Weiss temperatures (S + 1)/S times as large as these classical ones.", "With a U the couplings and magnons may still be too strong. Classical spins order too low, which can hide that in the temperature.", "The values leave out spin–orbit coupling.", "The remaining notes are on the crystal's structure and ground state.", "In our tests on oxides, the gap in r²SCAN with a U missed measured ones by 0.5 eV on average, and was about as often too wide as too narrow.", "r²SCAN+U+rVV10 can choose the wrong magnetic order, or give one to a crystal that really has none.", "With a U, an order of the d orbitals can distort a crystal far more than it really does."], "caution": "Some of these results are doubtful; see the notes after them.", "structure": {"cell": {"a": 6.112, "b": 3.835, "c": 7.529, "beta": 103.96}, "sites": [["Fe", "2a", 0.1582, 0, 0.4225], ["Sb", "2a", 0.1745, 0.9942, 0.8998], ["O", "2a", 0.0202, 0.4911, 0.3604], ["O", "2a", 0.0196, 0.4938, 0.8974], ["Br", "2a", 0.4622, 0.4882, 0.6834]], "relaxed_in": "r²SCAN+U+rVV10 (U = 2.5 eV on Fe)", "starting_structure": "a calculated one from the Alexandria database"}, "values": {"neel_temperature_K": null, "mean_field_temperature_K": null, "curie_weiss_temperature_K": -12, "model_keeps_the_order": null, "magnon_bandwidth_meV": null, "mean_spins_with_what_they_induce_μB": {"Fe": 4.0}, "chief_couplings": [{"pair": "Fe–Fe", "distance_Å": 3.14, "neighbours": 2, "spins": "half opposed", "J_meV": 4.46}, {"pair": "Fe–Fe", "distance_Å": 3.84, "neighbours": 2, "spins": "opposed", "J_meV": -4.1}, {"pair": "Fe–Fe", "distance_Å": 4.49, "neighbours": 2, "spins": "half opposed", "J_meV": -1.37}, {"pair": "Fe–Fe", "distance_Å": 7.22, "neighbours": 2, "spins": "opposed", "J_meV": -0.53}]}, "ground_state": {"method": "r²SCAN+U+rVV10", "program": "dft", "energy_above_hull_meV_per_atom": 50, "magnetic_order": "antiferromagnetic"}, "notes_on_the_results": {"notes": ["They are fitted to E = −Σ J e·e over pairs of unit vectors, so a positive J favours parallel spins. There are 8 couplings, out to 7.2 Å, which take in those of longer bonds. Of the couplings, 4 are too small to tell from none, and taken as none. The fit has no separate term for one bond within that reach, at 7.22 Å, so its coupling is either missing or taken in by others. The fit misses the energies by 0.17 meV per spin, where those energies span 14 meV per spin. So large a misfit could hide weak couplings that matter, so the results are rough.", "All of one atom's couplings add up to: Fe +9.27 meV. In such a sum each counts as positive where it favours this order. In the model, parallel spins lie 6.2 meV per spin above this order, with the structure held.", "Cooled in UppASD, the model ends in a spiral or canted state, 0.26 meV per spin below this order. That gain is 5.3% of the cooled state's energy. In that state the Fe–Fe pairs at 3.14 Å that are opposed in this order have a mean cosine of +0.17, and the Fe–Fe pairs at 3.14 Å that are parallel in this order have a mean cosine of +0.17. The gain is under twice what the fit misses its own energies by, so it doesn't show which state is really lower.", "In a classical Monte Carlo (UppASD) the cooled state orders at 6.5 K, against 38 K in mean field. Since that state isn't the collinear order that was calculated, neither of its temperatures is given as a value. In one direction its order has next to no stiffness, since its layers or chains are hardly coupled or since couplings cancel, and a lone layer or chain of such spins never quite orders. So the Monte Carlo's figure is only an estimate: the temperature at which the order spreads across the finite sample that was simulated, or across one of its layers. Whether and where the real crystal orders would depend on its anisotropy and on quantum fluctuations, which are left out.", "The remaining notes are on the crystal's structure and ground state.", "The crystal's structure is within 0.1 Å of space group P2_1/m.", "The crystal's relaxation began in space group P2_1/m with 10 atoms in the primitive cell, and didn't keep that symmetry."]}, "run_times": {"this_property": ["r²SCAN+U+rVV10 single point, 19 runs (spin-polarised): from 12 s (20 atoms, 24 k-points) to 1.7 min (40 atoms, 16 k-points) on 16 vCPUs, summing to 15 min.", "UppASD, classical Heisenberg Monte Carlo temperature scan with the model's ground state (4 spins and 16 couplings per cell, supercells of some thousands of spins): 28 s on 16 vCPUs (AMD EPYC).", "Together these used 4.1 vCPU-hours."]}}